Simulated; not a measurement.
{"formula": "LaAu3Ga3", "space_group": "Pmmn", "property": "Mössbauer parameters", "of": {"nucleus": "197Au"}, "method": {"name": "r²SCAN", "program": "dft", "known_error": "Those of linear gold(I) were 11 to 38% too small, and those of square-planar gold(III) up to 1.9 mm/s off, most of all where the measured one is near zero."}, "notes": ["Spin–orbit coupling is left out, which can move the gradients at and beside Au. In our tests it moved some heavy elements' by next to nothing, and Bi's in Bi₂Se₃ by over half.", "The line was fitted to shifts from −1.47 to +2.45 mm/s, so one outside that range may be further off."], "values": {"sites": {"Au1": {"isomer_shift_mm_per_s": null, "quadrupole_splitting_mm_per_s": 0.77, "Vzz_1e21_V_per_m2": 7.29, "asymmetry": 0.01, "Vzz_axis": "along c (towards a neighbouring Ga)"}, "Au2": {"isomer_shift_mm_per_s": null, "quadrupole_splitting_mm_per_s": 2.69, "Vzz_1e21_V_per_m2": 23.9, "asymmetry": 0.6, "Vzz_axis": "along b"}}}, "structure": {"origin_choice": 2, "cell": {"a": 4.52, "b": 6.969, "c": 8.745}, "sites": [["La", "2a", 0.25, 0.25, 0.2479], ["Au", "2b", 0.25, 0.75, 0.0685], ["Au", "4e", 0.25, 0.019, 0.5989], ["Ga", "2b", 0.25, 0.75, 0.3781], ["Ga", "4e", 0.25, 0.0526, 0.8895]], "relaxed_in": "r²SCAN", "starting_structure": "a guess, made by putting other elements into another crystal's structure, and relaxing or resizing it with learned potentials"}, "ground_state": {"method": "r²SCAN", "program": "dft", "energy_above_hull_meV_per_atom": 0, "magnetic_order": "none"}, "notes_on_the_results": {"notes": ["The parameters are for atoms at rest. Velocities are for the γ ray of 77.3 keV. The splitting has the sign of eQVzz, for the ground level's tabulated quadrupole moment Q of +547 mb (Stone, IAEA, INDC(NDS)-0833, 2021). A site's number counts its element's sites in the structure's order.", "At Au1 the isomer shift comes out as +3.55 mm/s.", "At Au2 the isomer shift comes out as +3.90 mm/s.", "By Löwdin's projections in the DFT code, Au1's d orbitals hold 9.51 electrons, and dxy + dx²−y² − (dxz + dyz)/2 − dz² is −0.03, with z along the axis of Vzz; Au2's d orbitals hold 9.60 electrons, and dxy + dx²−y² − (dxz + dyz)/2 − dz² is −0.03, with z along the axis of Vzz. These counts move charge from anions to cations, so they compare only between sites with like neighbours, and to about 0.03 electron. A positive imbalance makes Vzz more positive, but uneven p orbitals, which aren't counted, often outweigh it.", "The isomer shift is against a source in Pt, from the density at the nucleus by a straight line that is fitted to the measured shifts of 12 sites. It misses those by nearly a fifth of their range, so the shift isn't given as a value."]}, "run_times": {"this_property": ["r²SCAN single point with electric field gradients (14 atoms, 700 k-points): 3.0 min on 4 vCPUs (Intel Xeon).", "r²SCAN single point with electric field gradients on a coarser k-mesh as a check (14 atoms, 320 k-points): 1.8 min on 4 vCPUs (Intel Xeon).", "r²SCAN single point (14 atoms, 320 k-points): 14 s on 16 vCPUs (AMD EPYC).", "Together these used 23 vCPU-minutes."]}}